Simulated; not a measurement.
{"formula": "VF5", "space_group": "P2_1", "property": "orbital make-up of the electronic states", "method": {"name": "r²SCAN+rVV10, with Löwdin's projections of the states", "program": "our DFT code", "known_error": "In our tests on 61 crystals, our DFT code and VASP agreed within 0.05 eV on a centre and 1 point on a share nine times in ten, but another choice of orbitals often changes a share by 10 to 60% of itself, and typically moves a centre by 0.1 eV, or by 0.3 for an early metal's d and 0.7 for a metal's p."}, "notes": ["Our DFT code projects the states on free atoms' orbitals, made orthogonal by Löwdin's method, and our own script averages over energy, so counts and shares are approximate.", "A shell's centre is the mean energy of the middle 80% of its filled states, over all its element's atoms, and its marks are the means around their 10% and 90% points. Its count includes its share of the bonds, so a formally empty shell has one too.", "What a shell has below the lowest energy that is counted, as in the 2s bands of N, O and F, is left out, so its count can be short.", "Energies are from the valence-band top, and states are counted down to −12 eV. A shell may have gaps between its marks, so its centre is a mean and needn't be a level. Weight in a distant band can pull a mark far out, and the centre too.", "The shares of the highest filled and the lowest empty state are means over any states that are degenerate with them. Those within 0.3 eV can differ, since a flatter band nearby can outweigh that state.", "The rest of the states lies in shells that aren't named, such as most elements' outer s, or in no orbital, as between the atoms. Most metals' empty p shells aren't projected on, so their neighbours' counts and shares take in part of that weight.", "The remaining notes are on the crystal's structure and ground state.", "The gap of a halide in r²SCAN+rVV10 is typically 25 to 35% too narrow, by our tests."], "caution": "The crystal's structure or ground state is in some doubt; see the notes after the results.", "structure": {"cell": {"a": 5.126, "b": 8.745, "c": 6.893, "beta": 94.69}, "sites": [["V", "2a", 0.1783, 0, 0.0444], ["V", "2a", 0.2779, 0.401, 0.5764], ["F", "2a", 0.2097, 0.8274, 0.9277], ["F", "2a", 0.1643, 0.1348, 0.2272], ["F", "2a", 0.0374, 0.5808, 0.1247], ["F", "2a", 0.0988, 0.4017, 0.8319], ["F", "2a", 0.4579, 0.0754, 0.9663], ["F", "2a", 0.4391, 0.3999, 0.3716], ["F", "2a", 0.4095, 0.8894, 0.2536], ["F", "2a", 0.032, 0.9095, 0.5339], ["F", "2a", 0.3021, 0.5955, 0.6208], ["F", "2a", 0.2727, 0.2057, 0.6143]], "relaxed_in": "r²SCAN+rVV10", "starting_structure": "a calculated one from the Materials Project"}, "values": {"filled_shells": {"V 3d": {"electrons_per_atom": 2.6, "centre_eV": -3.36, "lower_mark_eV": -4.2, "upper_mark_eV": -2.3}, "F 2p": {"electrons_per_atom": 5.4, "centre_eV": -1.78, "lower_mark_eV": -3.7, "upper_mark_eV": -0.3}}, "shares_within_0.3_eV_of_the_valence_band_top_percent": {"F 2p": 99, "V 3d": 1}, "shares_within_0.3_eV_of_the_conduction_band_bottom_percent": {"V 3d": 75, "F 2p": 24, "the rest": 2}, "shares_of_the_highest_filled_state_percent": {"F 2p": 99, "V 3d": 1}, "shares_of_the_lowest_empty_state_percent": {"V 3d": 76, "F 2p": 22, "the rest": 2}}, "ground_state": {"method": "r²SCAN+rVV10", "program": "our DFT code", "energy_above_hull_meV_per_atom": 0, "magnetic_order": "none"}, "notes_on_the_results": {"notes": ["The remaining notes are on the crystal's structure and ground state.", "The crystal's relaxation moved far from the starting structure."]}, "run_times": {"this_property": ["Our DFT code, r²SCAN+rVV10 single point with density of states (24 atoms, 60 k-points, 616-point k-mesh for the density of states): 87 s on 16 vCPUs (AMD EPYC)."]}}